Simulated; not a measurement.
{"formula": "Ti4Mo2In3C3", "space_group": "C2/c", "property": "Bader charges", "method": {"name": "r²SCAN, with Bader's analysis of the density", "program": "our DFT code", "known_error": "In our tests on over 100 crystals, our DFT code's and VASP's mean charges of an element differed by 0.01 e in the median, and by about 0.3 e at most, in perchlorates, where our DFT code's match a calculation with all the electrons."}, "notes": ["A Bader charge is not an oxidation state: in a salt it's usually smaller, and in an alloy it also counts how the atoms share the space.", "Our own script averages the atoms' charges, and gives any maximum of the density on a bond between two like atoms of a non-metal or metalloid to those atoms.", "Electrons between the atoms, as in an electride, count as an atom's unless the density has a maximum there."], "values": {"mean_charges_e": {"Ti": 1.47, "Mo": 0.73, "In": -0.6, "C": -1.86}, "mean_basin_volumes_Å3": {"Ti": 10.0, "Mo": 15.5, "In": 23.3, "C": 11.8}}, "structure": {"cell": {"a": 9.298, "b": 5.387, "c": 14.42, "beta": 102.36}, "sites": [["Ti", "8f", 0.11, 0.0806, 0.0822], ["Ti", "8f", 0.2216, 0.0856, 0.4178], ["Mo", "8f", 0.0605, 0.4143, 0.9228], ["In", "4e", 0, 0.908, 0.25], ["In", "8f", 0.1626, 0.4207, 0.2494], ["C", "4c", 0.25, 0.25, 0], ["C", "8f", 0.0842, 0.2474, 0.5]], "relaxed_in": "r²SCAN", "starting_structure": "a calculated one from the Open Quantum Materials Database"}, "ground_state": {"method": "r²SCAN", "program": "our DFT code", "energy_above_hull_meV_per_atom": 31, "magnetic_order": "none"}, "run_times": {"this_property": ["Our DFT code, r²SCAN single point with Bader charges (24 atoms, 243 k-points): 33 s on 16 vCPUs (AMD EPYC)."]}}